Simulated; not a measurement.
{"formula": "TiCr2", "space_group": "P6_3/mmc", "property": "relaxed structure and ground state", "method": {"name": "MS2", "program": "VASP 6.6.1", "in_general": "The crystal is relaxed with density functional theory in VASP, a plane-wave PAW code, using MS2, a meta-GGA functional, with spin. DFT starts from a learned potential's guess (PET-MAD or PET-OMat) where that lies near the starting structure, and from the starting structure too where the guess goes far. A few collinear magnetic orders are tried wherever a moment survives, and the relaxation keeps the starting symmetry unless such an order lowers it. All this is at 0 K, for perfectly ordered crystals, without zero-point energy, spin–orbit coupling, a Hubbard U or long-range dispersion forces. VASP gives the energies, forces and stresses, and our own optimiser moves the atoms and the cell, with the stress corrected for the finite cutoff. In our tests, runs on one structure settled in states up to 0.17 eV per atom apart, and volumes were up to 8% too small."}, "structure": {"cell": {"a": 4.849, "c": 7.76}, "sites": [["Ti", "4f", "1/3", "2/3", 0.0601], ["Cr", "2a", 0, 0, 0], ["Cr", "6h", 0.8304, 0.6608, 0.25]], "relaxed_in": "MS2", "starting_structure": "a measured one from the Crystallography Open Database", "before_relaxation": {"space_group": "P6_3/mmc", "cell": {"a": 4.932, "c": 8.005}, "sites": [["Ti", "4f", "1/3", "2/3", 0.0625], ["Cr", "2a", 0, 0, 0], ["Cr", "6h", 0.833, 0.666, 0.25]]}}, "values": {"volume_Å3_per_atom": 13.17, "density_g_per_cm3": 6.38, "formation_energy_eV_per_atom": 0.061, "band_gap_eV": 0.0, "magnetic_order": "none"}, "measured": ["Measured at an unlisted temperature: a = 4.932 Å and c = 8.005 Å (Dopovidi Akademii Nauk Ukrains'koi RSR, Seriya A: Fiziko-Tekhnichni ta Matematichni Nauki, page 837, 1970; COD 1525361). The relaxed volume is 6.3% smaller. In the measured cell, the relaxed fractional coordinates put every atom within 0.03 Å of its measured place."], "notes_on_the_results": {"notes": ["Relaxed TiCr₂: space group P6_3/mmc, 12 atoms in the primitive cell, 13.17 Å³ per atom, 6.38 g/cm³", "Neighbours: Ti has 12 Cr (3 at 2.77 and 9 at 2.84 Å) and 4 Ti at 2.95 Å. Cr1 has 6 Cr at 2.41 Å and 6 Ti at 2.84 Å [icosahedron]. Cr2 has 6 Cr (2 at 2.38, 2 at 2.41 and 2 at 2.47 Å) and 6 Ti (2 at 2.77 and 4 at 2.84 Å) [icosahedron].", "Formation energy: 0.061 eV per atom, from hcp Ti (space group P6_3/mmc) and antiferromagnetic bcc Cr (space group Im-3m).", "Magnetism: no moments.", "No state is clearly lower than this one, of those found from 31 collinear starts. On the structure relaxed from parallel spins, rougher runs with fewer k-points give the states these energies in meV per magnetic atom, by the share of Cr2–Cr2 pairs that are opposed: no moments, 0; parallel, +1.5; all at 4.76 Å (0.2 μB on only 1/4 of the Cr), +3.4; 2/3 at 2.38 Å and 2/3 at 4.76 Å (0.2 μB on only half of the Cr), +4.4. The atoms that count as magnetic here are 1/4 of the Cr.", "Band gap (MS2): none, so it is a metal. The density of states at the Fermi level, averaged over about 0.1 eV, is 0.55 per eV per atom."]}, "run_times": {"this_calculation": ["VASP, MS2 single point, 15 runs (12 atoms): from 6.9 min (48 k-points, spin-polarised, light settings) to 38 min (192 k-points, spin-polarised, light settings) on 4 vCPUs, summing to 5.1 h.", "VASP, MS2 single point, 42 runs: from 13 min (12 atoms, 196 k-points, spin-polarised, light settings) to 3.1 h (24 atoms, 192 k-points, spin-polarised) on 16 vCPUs, summing to 33 h.", "The learned potential PET-OMat, finite-difference Hessian to precondition DFT's relaxation, 9 runs: from 8 s (24 atoms) to 13 s (12 atoms) on 4 vCPUs, summing to 94 s.", "VASP, MS2 relaxation, 4 runs (12 atoms): from 15 min (320 k-points, 3 steps) to 98 min (144 k-points, spin-polarised, 7 steps) on 16 vCPUs, summing to 3.4 h.", "VASP, MS2 relaxation, 5 runs (spin-polarised): from 30 min (12 atoms, 384 k-points, 3 steps) to 3.2 h (24 atoms, 160 k-points, 4 steps) on 32 vCPUs (AMD EPYC), summing to 7.2 h.", "VASP, MS2 single point with band energies (12 atoms, 320 k-points, bands at 88 k-points): 10 min on 16 vCPUs (AMD EPYC).", "Together these used 838 vCPU-hours."]}}